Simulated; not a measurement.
{"formula": "Cs6IBr5", "space_group": "C2/m", "property": "spin–orbit splittings at the band edges", "method": {"name": "r²SCAN with spin–orbit coupling", "program": "dft", "known_error": "In our tests on 11 semiconductors with no atom heavier than tellurium, r²SCAN's split-off energies were typically 5% under the measured ones (in Carrier and Wei, arXiv:cond-mat/0403409), while its gaps are usually too narrow, and its spin splittings have had only one test against measurement (Sakano et al., arXiv:1205.3005)."}, "notes": ["The bands, and so the gap, were made self-consistent with spin–orbit coupling, with no atom moved.", "The crystal has an inversion, which with time reversal keeps every level twofold, so no band's spins are split.", "The remaining notes are on the crystal's structure and ground state.", "The gap of a halide in r²SCAN+rVV10 is typically 25 to 35% too narrow, by our tests.", "With spin–orbit coupling a gap in r²SCAN+rVV10 is usually too narrow, so it needn't be nearer the real one than the gap without."], "structure": {"cell": {"a": 8.941, "b": 15.484, "c": 8.937, "beta": 109.53}, "sites": [["Cs", "4i", 0.2601, 0, 0.7457], ["Cs", "8j", 0.2418, 0.3276, 0.7434], ["I", "2a", 0, 0, 0], ["Br", "2d", 0, 0.5, 0.5], ["Br", "4g", 0, 0.3323, 0], ["Br", "4h", 0, 0.1622, 0.5]], "relaxed_in": "r²SCAN+rVV10", "starting_structure": "a calculated one from the Alexandria database"}, "values": {"r²SCAN_gap_without_the_coupling_eV": 4.71, "r²SCAN_gap_with_the_coupling_eV": 4.47, "valence_top_at": "Γ", "conduction_bottom_at": "Γ", "valence_spin_splitting_meV": 0, "valence_spin_splitting_coefficient_α_eV_Å": 0, "conduction_spin_splitting_meV": 0, "conduction_spin_splitting_coefficient_α_eV_Å": 0}, "ground_state": {"method": "r²SCAN+rVV10", "program": "dft", "energy_above_hull_meV_per_atom": 46, "magnetic_order": "none"}, "notes_on_the_results": {"notes": ["Without the coupling, the valence edge at Γ has three levels within 38 meV. With it, the second pair of levels there lies 26 meV lower than the first, and the third 481 meV lower. The closest fit to one threefold level has a split-off energy of 467 meV. That doesn't count as a value, since without the coupling another level lies 344 meV lower, and the coupling here may be strong enough to mingle the two.", "Without the coupling, the conduction edge isn't a threefold level that lies clear of the other bands, so it gets no split-off energy."]}, "run_times": {"this_property": ["r²SCAN single point (12 atoms, 3×3×3 k-mesh): 12 s on 4 vCPUs (Intel Xeon).", "r²SCAN single point (12 atoms, 80 k-points): 11 s on 16 vCPUs (AMD EPYC).", "r²SCAN single point with band energies (12 atoms, 3×3×3 k-mesh, bands at 52 k-points): 20 s on 16 vCPUs (Intel Xeon).", "r²SCAN single point with band energies (12 atoms, 3×3×3 k-mesh, bands at 22 k-points): 22 s on 4 vCPUs (Intel Xeon).", "r²SCAN+SOC single point with band energies (12 atoms, 3×3×3 k-mesh, with a search for the band edges over many further k-points): 16 s on 16 vCPUs (AMD EPYC).", "Together these used 15 vCPU-minutes."]}}